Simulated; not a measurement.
{"formula": "C8H6ClFO3", "space_group": "P2_1", "property": "orbital make-up of the electronic states", "method": {"name": "r²SCAN+rVV10, with Löwdin's projections of the states", "program": "our DFT code", "known_error": "In our tests on 61 crystals, our DFT code and VASP agreed within 0.05 eV on a centre and 1 point on a share nine times in ten, but another choice of orbitals often changes a share by 10 to 60% of itself, and typically moves a centre by 0.1 eV, or by 0.3 for an early metal's d and 0.7 for a metal's p."}, "notes": ["Our DFT code projects the states on free atoms' orbitals, made orthogonal by Löwdin's method, and our own script averages over energy, so counts and shares are approximate.", "A shell's centre is the mean energy of the middle 80% of its filled states, over all its element's atoms, and its marks are the means around their 10% and 90% points. Its count includes its share of the bonds, so a formally empty shell has one too.", "Energies are from the valence-band top, and states are counted down to −12 eV. A shell may have gaps between its marks, so its centre is a mean and needn't be a level. Weight in a distant band can pull a mark far out, and the centre too.", "The shares of the highest filled and the lowest empty state are means over any states that are degenerate with them. Those within 0.3 eV can differ, since a flatter band nearby can outweigh that state.", "The rest of the states lies in shells that aren't named, such as most elements' outer s, or in no orbital, as between the atoms.", "The remaining notes are on the crystal's structure and ground state.", "In a crystal of molecules, the gap in r²SCAN+rVV10 was typically 35 to 45% narrower than by G₀W₀ in our tests."], "caution": "Some of these results are doubtful; see the notes after them.", "values": {"filled_shells": {"C 2p": {"electrons_per_atom": 2.5, "centre_eV": -4.86, "lower_mark_eV": -9.1, "upper_mark_eV": -0.6}, "H 1s": {"electrons_per_atom": 0.6, "centre_eV": -6.01, "lower_mark_eV": -10.0, "upper_mark_eV": -2.8}, "O 2p": {"electrons_per_atom": 4.6, "centre_eV": -4.27, "lower_mark_eV": -8.7, "upper_mark_eV": -1.4}, "Cl 3p": {"electrons_per_atom": 5.1, "centre_eV": -2.8, "lower_mark_eV": -6.0, "upper_mark_eV": -0.9}, "F 2p": {"electrons_per_atom": 5.2, "centre_eV": -5.46, "lower_mark_eV": -8.7, "upper_mark_eV": -2.6}}, "shares_within_0.3_eV_of_the_valence_band_top_percent": {"C 2p": 74, "Cl 3p": 14, "F 2p": 6, "O 2p": 5, "H 1s": 1, "the rest": 1}, "shares_within_0.3_eV_of_the_conduction_band_bottom_percent": {"C 2p": 76, "O 2p": 13, "Cl 3p": 2, "H 1s": 2, "F 2p": 1, "the rest": 8}, "shares_of_the_highest_filled_state_percent": {"C 2p": 69, "Cl 3p": 21, "O 2p": 5, "F 2p": 3, "H 1s": 1, "the rest": 1}, "shares_of_the_lowest_empty_state_percent": {"C 2p": 61, "O 2p": 25, "H 1s": 3, "Cl 3p": 2, "the rest": 9}}, "structure": {"cell": {"a": 7.849, "b": 7.746, "c": 13.898, "beta": 107.43}, "sites": [["C", "2a", 0.0687, 0, 0.3174], ["C", "2a", 0.0683, 0.1216, 0.3908], ["C", "2a", 0.0744, 0.9224, 0.1389], ["C", "2a", 0.0947, 0.0468, 0.2259], ["C", "2a", 0.0958, 0.2924, 0.3705], ["C", "2a", 0.1093, 0.4531, 0.9352], ["C", "2a", 0.1259, 0.2204, 0.2106], ["C", "2a", 0.1282, 0.3449, 0.2825], ["C", "2a", 0.3507, 0.0531, 0.9165], ["C", "2a", 0.4034, 0.6472, 0.7215], ["C", "2a", 0.4015, 0.7832, 0.7862], ["C", "2a", 0.4055, 0.6866, 0.6249], ["C", "2a", 0.4021, 0.9547, 0.7557], ["C", "2a", 0.4051, 0.854, 0.5903], ["C", "2a", 0.4047, 0.9868, 0.6571], ["C", "2a", 0.41, 0.1048, 0.8262], ["H", "2a", 0.0457, 0.0851, 0.4611], ["H", "2a", 0.0793, 0.7886, 0.1651], ["H", "2a", 0.1478, 0.2583, 0.1402], ["H", "2a", 0.1511, 0.4798, 0.2703], ["H", "2a", 0.1544, 0.002, 0.9626], ["H", "2a", 0.3016, 0.8756, 0.1114], ["H", "2a", 0.3552, 0.4654, 0.9437], ["H", "2a", 0.3309, 0.5954, 0.1008], ["H", "2a", 0.3193, 0.2058, 0.7863], ["H", "2a", 0.4011, 0.7539, 0.8625], ["H", "2a", 0.4033, 0.5139, 0.745], ["H", "2a", 0.4073, 0.8793, 0.5142], ["O", "2a", 0.1313, 0.5008, 0.0219], ["O", "2a", 0.1779, 0.0375, 0.8983], ["O", "2a", 0.1994, 0.9533, 0.0866], ["O", "2a", 0.2384, 0.4284, 0.8949], ["O", "2a", 0.4171, 0.6789, 0.1412], ["O", "2a", 0.4566, 0.0281, 1], ["Cl", "2a", 0.0346, 0.7855, 0.3436], ["Cl", "2a", 0.411, 0.1971, 0.6164], ["F", "2a", 0.0897, 0.4119, 0.4397], ["F", "2a", 0.4096, 0.5576, 0.561]], "relaxed_in": "r²SCAN+rVV10", "starting_structure": "a measured one from the Crystallography Open Database"}, "ground_state": {"method": "r²SCAN+rVV10", "program": "our DFT code", "energy_above_hull_meV_per_atom": 250, "magnetic_order": "none"}, "notes_on_the_results": {"notes": ["What a shell has below the lowest energy that is counted, as in the 2s bands of N, O and F, is left out, so its count can be short. That limit may run through a band here, so the marks and centres of H 1s may depend on it."]}, "run_times": {"this_property": ["Our DFT code, r²SCAN+rVV10 single point with density of states (76 atoms, 48 k-points, 280-point k-mesh for the density of states): 5.7 min on 16 vCPUs (AMD EPYC)."]}}